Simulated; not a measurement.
{"material": "amorphous Hf₆₀Al₂₀Zr₂₀ oxide", "family": "amorphous high-κ oxides", "design": {"base": "Hf", "second": "Zr", "second_percent": 20, "third": "Al", "third_percent": 20, "fourth": null, "fourth_percent": 0, "nitrogen": 0}, "nominal_atomic_percent": {"Al": 6.9, "Hf": 20.69, "O": 65.52, "Zr": 6.9}, "method": "One cell of this glass, which learned potentials quenched from the melt and DFT then relaxed. One cell's values scatter about the glass's. Springs kept the hot anions from pairing. So fast a quench leaves more disorder than a real glass has, and the composition may really crystallise or unmix. VASP then calculated the cells in r²SCAN+rVV10 at one k-point, without spin. A cell counts as relaxed if no force is over 0.15 eV/Å. A learned potential proposes how the ions follow a strain or a field, and directions in which it slides are pinned. That can leave one cell's modulus a fifth too high. The moduli are Voigt's averages, an upper bound. Neighbours are counted within 1.32 times the cation's usual distance to its three nearest anions, and their means are over the cations. The mean bond length averages each kind of bond's median. The formation energy is from the elements' crystals and molecules, whose runs had their own cutoff and k-meshes, with no correction. The electrons' responses are plain r²SCAN's. The spectrum is of independent electrons on a finer mesh, with the empty bands raised by HSE06's shift. Tauc's line is fitted where α is 30,000 to 200,000 per cm, and no gap is given where it ends well below the cells' lowest transitions. The index is at 633 nm, from ε∞ in a finite field, with that spectrum's dispersion.", "check_against_measurements": {"summary": "Against measurements on dense films and bulk glasses of oxides and oxynitrides, this method's mean error, and its root-mean-square error in a change, were: density 1% low and 5% (45 cases); Young's modulus 18% low and 21% (29 cases); index 1% high and 3% (34 cases); dielectric constant κ 3% low and 37% (76 cases); Tauc gap 13% low and 23% (31 cases, and 1 with no value). Over amorphous materials of all sorts, they were 1% high and 2% for 50 bond lengths, and 1% high and 13% for 53 coordination numbers. No formation energy or thermal conductivity was compared.", "properties": {"density": {"bar": "met", "least_change_taken_as_resolved": "12%"}, "Young's modulus": {"bar": "missed, with an error in a change of 21% (23% among films), against a bar of 11% and 64% for predicting no change", "least_change_taken_as_resolved": "26%"}, "refractive index": {"bar": "missed, with an error in a change of 4.1% among films, against a bar of 3.5% and 19% for predicting no change", "least_change_taken_as_resolved": "7%"}, "dielectric constant κ": {"bar": "missed, with an error in a change of 37% (45% among films), against a bar of 15% and 90% for predicting no change", "least_change_taken_as_resolved": "57%"}, "Tauc gap": {"bar": "missed, with an error in a change of 23%, against a bar of 9% and 39% for predicting no change", "least_change_taken_as_resolved": "26%"}, "mean bond length": {"bar": "missed, with an error in a change of 2.7% among films, against a bar of 2% and 22% for predicting no change", "least_change_taken_as_resolved": "4%"}, "mean coordination number": {"bar": "missed, with an error in a change of 13% (15% among films), against a bar of 10% and 69% for predicting no change", "least_change_taken_as_resolved": "17%"}}}, "atoms_in_the_cell": {"Al": 8, "Hf": 21, "O": 68, "Zr": 7}, "density_g_per_cm3": 7.457, "youngs_modulus_gpa": 141.141, "mean_coordination": 5.861, "mean_bond_length_angstrom": 2.057, "formation_energy_ev_per_atom": -3.603, "static_dielectric_constant": 16.906, "refractive_index": 2.027, "tauc_gap_ev": 5.514, "bulk_modulus_gpa": 120.481, "shear_modulus_gpa": 54.087, "electronic_dielectric_constant": 3.993, "hse06_gap_between_levels_at_gamma_ev": 5.268, "failures": [], "structure_from_the_learned_potential": {"cubic_cell_side_angstrom": 10.833, "positions_angstrom": {"Al": [[3.347, 9.347, 2.914], [7.385, 10.026, 6.482], [1.282, 3.952, 8.195], [8.875, 3.325, 9.42], [8.954, 9.194, 8.824], [8.628, 1.46, 7.558], [4.92, 7.298, 0.771], [10.793, 5.048, 10.723]], "Hf": [[7.804, 6.708, 10.432], [7.547, 0.626, 0.151], [5.523, 0.431, 3.298], [4.008, 10.381, 6.704], [6.95, 8.627, 2.881], [0.427, 8.984, 3.892], [1.072, 1.761, 10.326], [10.696, 9.905, 0.824], [4.362, 5.802, 3.401], [7.701, 6.626, 5.642], [7.051, 4.018, 3.654], [1.587, 8.975, 8.878], [5.414, 8.024, 8.417], [1.905, 7.296, 1.47], [4.212, 10.317, 10.796], [2.576, 7.697, 5.605], [6.384, 4.099, 0.573], [9.201, 6.278, 2.381], [9.016, 0.48, 4.252], [3.918, 2.697, 8.939], [2.955, 4.139, 1.019]], "O": [[1.883, 7.408, 7.572], [5.289, 4.23, 2.372], [9.711, 1.677, 5.958], [3.062, 1.088, 10.111], [7.438, 3.624, 5.645], [7.678, 4.993, 1.902], [0.715, 10.62, 9.855], [6.292, 2.155, 3.919], [5.894, 9.792, 7.428], [2.945, 3.926, 7.509], [4.568, 3.48, 10.718], [1.927, 10.247, 7.235], [5.517, 3.578, 7.867], [8.881, 5.065, 4.157], [5.068, 9.29, 3.603], [6.108, 5.671, 4.533], [8.3, 7.523, 3.848], [8.315, 1.636, 9.36], [5.627, 7.187, 2.413], [2.169, 3.526, 9.835], [1.08, 8.308, 10.759], [1.51, 9.516, 2.223], [8.043, 8.407, 6.289], [7.256, 1.047, 6.514], [3.587, 9.343, 9.04], [7.303, 2.378, 0.97], [2.181, 1.842, 5.548], [3.59, 8.588, 1.16], [10.414, 8.288, 8.413], [8.972, 9.869, 10.516], [6.263, 6.563, 7.09], [9.15, 5.736, 6.679], [10.596, 1.05, 1.04], [0.71, 4.56, 6.483], [5.782, 0.486, 10.241], [9.126, 3.234, 7.7], [6.934, 10.495, 1.94], [7.641, 7.994, 8.95], [1.526, 5.527, 0.532], [0.828, 2.13, 8.181], [4.16, 8.346, 6.563], [4.397, 3.638, 5.3], [1.687, 2.614, 1.389], [9.75, 9.999, 2.795], [3.984, 0.148, 2.019], [5.945, 6.057, 10.786], [0.392, 3.331, 4.257], [5.522, 8.553, 10.451], [9.672, 6.364, 0.175], [0.313, 5.314, 8.904], [7.837, 4.613, 9.958], [10.358, 3.312, 10.395], [3.684, 6.082, 1.321], [2.426, 9.54, 4.607], [4.224, 6.389, 8.555], [8.844, 10.483, 7.66], [0.512, 7.541, 5.379], [2.888, 7.435, 3.41], [3.347, 5.848, 5.417], [10.636, 10.428, 5.143], [0.119, 7.37, 2.547], [4.389, 1.292, 7.607], [7.346, 10.244, 4.531], [4.735, 0.584, 5.184], [2.741, 4.449, 3.156], [8.97, 2.195, 3.294], [7.976, 7.74, 1.34], [10.367, 4.644, 1.802]], "Zr": [[4.703, 5.26, 7.032], [0.818, 0.913, 6.478], [0.003, 6.622, 7.326], [10.696, 2.857, 2.38], [5.712, 2.306, 6.085], [9.579, 3.841, 5.723], [2.314, 3.826, 5.131]]}}, "structure_relaxed_by_dft": {"cubic_cell_side_angstrom": 10.821, "positions_angstrom": {"Al": [[3.323, 9.338, 2.909], [7.371, 10.004, 6.47], [1.287, 3.95, 8.189], [8.868, 3.322, 9.405], [8.941, 9.183, 8.808], [8.621, 1.462, 7.542], [4.913, 7.298, 0.769], [10.776, 5.046, 10.721]], "Hf": [[7.793, 6.717, 10.435], [7.549, 0.626, 0.16], [5.492, 0.43, 3.295], [3.98, 10.372, 6.705], [6.951, 8.63, 2.88], [0.399, 8.98, 3.898], [1.067, 1.753, 10.317], [10.677, 9.881, 0.829], [4.389, 5.793, 3.394], [7.69, 6.596, 5.634], [7.075, 3.98, 3.624], [1.589, 8.955, 8.875], [5.405, 8.016, 8.396], [1.902, 7.276, 1.475], [4.209, 10.312, 10.788], [2.568, 7.681, 5.589], [6.388, 4.102, 0.556], [9.19, 6.278, 2.383], [8.97, 0.505, 4.265], [3.922, 2.682, 8.936], [2.96, 4.133, 1.021]], "O": [[1.878, 7.397, 7.557], [5.309, 4.216, 2.371], [9.704, 1.688, 5.952], [3.057, 1.08, 10.096], [7.432, 3.628, 5.635], [7.673, 5.005, 1.884], [0.719, 10.6, 9.858], [6.304, 2.131, 3.914], [5.882, 9.786, 7.415], [2.947, 3.91, 7.497], [4.574, 3.459, 10.715], [1.906, 10.232, 7.238], [5.52, 3.569, 7.877], [8.88, 5.07, 4.152], [5.048, 9.279, 3.584], [6.121, 5.659, 4.512], [8.292, 7.516, 3.852], [8.292, 1.638, 9.341], [5.627, 7.181, 2.407], [2.176, 3.518, 9.822], [1.082, 8.297, 10.757], [1.494, 9.512, 2.235], [8.031, 8.386, 6.287], [7.275, 1.036, 6.458], [3.589, 9.342, 9.019], [7.32, 2.387, 0.978], [2.195, 1.826, 5.557], [3.578, 8.579, 1.154], [10.406, 8.284, 8.415], [8.955, 9.861, 10.497], [6.241, 6.561, 7.075], [9.146, 5.723, 6.671], [10.562, 1.048, 1.037], [0.723, 4.556, 6.475], [5.781, 0.5, 10.23], [9.12, 3.235, 7.687], [6.915, 10.497, 1.931], [7.625, 7.99, 8.939], [1.522, 5.51, 0.545], [0.826, 2.13, 8.18], [4.147, 8.339, 6.557], [4.41, 3.626, 5.293], [1.683, 2.61, 1.38], [9.709, 10.008, 2.794], [3.953, 0.154, 2.013], [5.939, 6.058, 10.777], [0.409, 3.305, 4.249], [5.517, 8.555, 10.445], [9.662, 6.366, 0.179], [0.307, 5.298, 8.901], [7.834, 4.617, 9.939], [10.342, 3.31, 10.396], [3.689, 6.071, 1.313], [2.415, 9.525, 4.612], [4.204, 6.383, 8.56], [8.84, 10.475, 7.646], [0.503, 7.531, 5.37], [2.893, 7.429, 3.404], [3.359, 5.838, 5.399], [10.608, 10.436, 5.131], [0.114, 7.377, 2.538], [4.402, 1.286, 7.598], [7.323, 10.211, 4.515], [4.74, 0.574, 5.184], [2.757, 4.439, 3.148], [8.941, 2.242, 3.322], [7.978, 7.755, 1.343], [10.361, 4.647, 1.81]], "Zr": [[4.691, 5.246, 7.04], [0.809, 0.914, 6.475], [10.821, 6.616, 7.321], [10.685, 2.849, 2.365], [5.702, 2.297, 6.084], [9.575, 3.836, 5.709], [2.32, 3.816, 5.119]]}}, "run_times": ["melt and quench on the learned potential PET-MAD-S 1.6 (with VASP's single points, to correct its pressure), 6 runs (99 to 104 atoms): 5,259 to 7,650 s each on 4 vCPUs (AMD EPYC).", "r²SCAN+rVV10 relaxation in VASP, 6 runs (99 to 104 atoms): 263 to 561 s each on 16 vCPUs (AMD EPYC, Intel Xeon).", "r²SCAN response to a field in VASP, 4 runs (99 to 104 atoms): 938 to 1,430 s each on 16 vCPUs (AMD EPYC, Intel Xeon).", "r²SCAN+rVV10 force constants in VASP, 4 runs (99 to 104 atoms): 441 to 1,292 s each on 16 vCPUs (AMD EPYC, Intel Xeon).", "r²SCAN+rVV10 elastic constants in VASP, 6 runs (99 to 104 atoms): 775 to 1,375 s each on 16 vCPUs (AMD EPYC, Intel Xeon).", "HSE06 levels in VASP, 4 runs (99 to 104 atoms): 188 to 296 s each on 16 vCPUs (AMD EPYC, Intel Xeon).", "r²SCAN optical spectrum in VASP, 4 runs (99 to 104 atoms): 513 to 1,183 s each on 16 vCPUs (AMD EPYC, Intel Xeon)."]}